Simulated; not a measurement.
{"film": "Ir", "face": "Ir(111)", "precursor": "IrCp(CO)2", "co_reactants": ["NH3", "H2"], "abbreviations": {"CpH": "cyclopentadiene, C5H6", "Cp": "cyclopentadienyl, C5H5"}, "about": "A calculated cycle of thermal atomic layer deposition (ALD), in growth on one face of the film itself, so it says nothing of nucleation on another material. Its values are calculated, and use a measurement only where they say so. The precursor and the process may never have been tried, and volatility wasn't calculated. * marks an adsorbed species, (g) a gas and (s) a solid. Formulas show which atoms are joined, and no multiple bonds.", "caveat": "In rev-vdW-DF2's tests of this slab with Cl, CO and an adatom, a finer k-mesh than the energies' moved an energy of adsorption by up to 0.02 eV (1.0%), a wider cell (where the site was the same) by 0.05 eV (2.3%), and more held layers by 0.06 eV (2.9%), where the percentages are of those energies' mean size.", "series": ["Thermal ALD on Ir(111) with NH3 and then H2, in which the metal's precursor changes", "Thermal ALD on Ir(111) from IrCp(CO)2, in which the co-reactant changes", "Thermal ALD from IrCp(CO)2 and NH3 and then H2, in which the film or its face changes"], "conditions": "IrCp(CO)2 at 10 Pa for 2 s, then NH3 at 100 Pa for 10 s, then H2 at 100 Pa for 10 s, each followed by 5 s in vacuum.", "method": {"slab": "The slab was cut from the crystal at rev-vdW-DF2's lattice (a = 3.859 Å), and is 11.1 Å thick, with its lowest 67% of atoms held.", "dft": "Plane-wave PAW DFT in our DFT code. Each adsorbed fragment and each step was calculated alone on a slab about 11 to 14 Å wide. Learned potentials proposed poses and paths, and rev-vdW-DF2 gave the structures and the adsorbates' harmonic vibrations. r²SCAN+rVV10, optB88-vdW and RPBE are single points on those. optB88-vdW is close kin to rev-vdW-DF2, so their agreement shows little. RPBE has no dispersion, and can leave a molecule unbound on those structures, which acts as a false barrier to its landing, so its kinetics means little for bulky precursors.", "network": "The steps were listed by rule: the loss of each ligand, the scissions of small fragments, chosen transfers of H and of ligands, and the ways to volatile products. A step outside that list may be faster. A metal complex or silane that any of our cycles doses is taken only in the pose in which it lands, even where a step makes it on the face. Some have a form that is lower by 0.2 to about 2 eV, so such a step can be far too slow. A larger ligand breaks down only by the one or two routes that a rough search with the learned potential PET-MAD found easiest, and takes H in one order. That choice matters: for one Ru precursor, adding other cycles' carbon fragments cut the growth 7 to 600 times, and the precursor's own deposition thousands of times.", "rates": "Harmonic transition-state theory, on the adsorbates' own modes less a saddle's lowest, with those under 50 cm⁻¹ raised to that, and ideal gases with their full entropy. There's no tunnelling, and equivalent paths count once. Diffusion and a molecule's landing in its adsorbed state are assumed to have no barrier. An atom joins or leaves a solid, with no barrier, as a bare adatom. On a flat face a lone one usually lies well above the solid, so the last ligand may leave more easily at a real step or island. A metal atom can also do so with one of the face's O, as at a kink, and in a further run with one halogen. Either can give etching, which may or may not be real. Where DFT's layers of a compound film's own elements, or of Al or Zn, gather into islands, atoms also pass straight between those and the solids, which can speed etching as well as growth, though a step's values are a lone adatom's. Other atoms first have to leave theirs.", "simulation": "Our own mean-field rate equations, with 15 sites a nm² and nothing fitted to measurements, ran from the clean face for up to 100 cycles. Residues can go on building up for thousands, so even a growth that isn't marked as still changing may later fall, or stop. By-products never return, one with a metal, Si or B but no C or H leaves no faster than its vapour pressure in that functional allows (where it isn't also a reactant, and the calculated solids and 100 Pa of O2 can make it up; RPBE's is often many powers of ten above the others', and can give false etching), and the face keeps its structure. In a cycle, residues stay on top and block the face, and a solid that their chemical potentials favour is only noted. The precursor was also run by itself, on the steps that all its cycles on this face share, and once more with its metal's carbides, nitrides, oxides and phosphides free to grow and one atomic layer of the film within reach. Any carbon of its own can also become graphite, with no barrier, in a third such run, and in no other. In those three its own O, and its N except on a nitride, are crowded as its other fragments are. No other solid has a surface of its own, so the model can miss the growth of an oxide that ends a real window. The cycles ended sooner only where they repeated exactly, or were very slow to integrate. Any others are marked as still changing if their deposit varied by over 5% plus 0.005 atoms a nm² in the last 30, unless they swing. A swing's mean can depend on the time steps. Bare foreign adatoms that are under 1e-20 a site name no solid, unless the face also holds islands of them, or bare carbon chains.", "crowding": "A fragment's binding weakens as in DFT's layers of it, or of one with the same two or more atoms other than H, and steeply beyond the densest, which a small cell can make too sharp for a large ligand. Any other, and NH3, is raised by the layer's spreading pressure times its van der Waals footprint, and if it's volatile by at most its binding. Any attraction in DFT's layers is left out, unless single atoms gather into islands. A gas with a calculated vapour pressure counts as volatile above 1e-4 Pa, a sharp switch that can itself start or stop the growth. Only this cycle's own layers lend their curves, so another cycle on this face may crowd the same fragment differently. A molecule that may lie on top of the layer takes almost no room, so one that evaporates slowly can pile up past a layer. A metal complex's saddle is raised as its reactants are, and any other by the mean of its two sides. There are no hydrogen bonds between unlike species, so NH3 and H2O are hindered too much. In 5678 of our rev-vdW-DF2 calculations of a fragment or a saddle in a layer of another, made after this rule was chosen, the mean rise was 0.52 eV, and 0.80 eV by this rule, whose mean error was 0.50 eV (77% of the rises' mean size). 40% of those layers were of O, CO, Cl or F, and 75% on pure metals. A full layer can jam, since a step's products need their whole size in it, which can give a false lack of growth. Growth can be very sensitive to those sizes: making one residue 7% smaller cut one cycle's a hundredfold, and giving fragments that differ only in H their own sizes, in place of one, moved some onsets by over 200 K, in several functionals alike. The model also assumes that H crowds only H, that bare metal atoms crowd only each other, that a co-reactant's own O, N, halogen, Si, B, Al or Zn species crowd only each other (but for O beside a halide or oxide precursor), and that all the rest crowd each other. In DFT's layers those groups do crowd each other. The assumption stands in for a real layer's defects and for reactions on top of it, so the groups' amounts can add up to more than a real face holds. One further run has a single group. Where a layer was calculated in two cells, and its lone fragment binds more strongly in the wider one than in the narrower, that gain is left out, as is any smaller repulsion."}, "checks_against_measurements": ["This model missed our pass mark against published processes (70% of each outcome right, and temperatures within 50 K, better than guessing their median and 75% in order). So did an earlier version, whose cases guided its changes. It ran at its own doses, on flat faces, and is fitted to no case, but wasn't built blind to any. Growth counted, self-limited or not, at any temperature that the paper tried, unless one foreign solid stayed favoured. The figures are rev-vdW-DF2's. Its new cases are too few for a pass. Of 6 processes that grew the metal, it grew it in 3, but all of those are just old cases with one more dose. In 6 that grew an oxide or a nitride, it grew no metal, but nothing else either. For 7 precursors, its temperatures of decomposition were a mean 219 K from the published ones (42% of the absolute temperature; +162 K with its sign), or 120 K (23%; +40 K) if their carbon can become graphite, against 85 K for guessing their median. Many of the published ones are only upper bounds, and one is disputed. On the old cases, which are no test of the changes, it grew the metal in 19 of the 24 that did (RPBE in 4, and rev-vdW-DF2 in 2 if every adsorbate crowds every other), and wrongly in 3 of the 11 that didn't. It was off by 78 K (16%; +58 K) in 18 lowest reported temperatures of growth, against 47 K for guessing, and by 267 K (50%; +255 K) in 8 of decomposition, or 126 K (24%; +37 K) with graphite, against 86 K. Temperatures outside 50 to 650 °C count as those ends, and without graphite 9 of the 15 precursors didn't decompose below 650 °C. Most of the processes that grew the metal burn the ligands of Ru, Rh or Ir, and none confirms the model's growth from a chloride, or of a silicide or an aluminide.", "Against the tabulated enthalpies of 26 whole reactions of 12 precursors (halides, carbonyls and RuO₄), for each molecule of precursor, the mean absolute error was 1.57 eV (47% of the mean size) in rev-vdW-DF2, 1.59 (47%) in r²SCAN+rVV10, 1.94 (57%) in optB88-vdW and 1.76 (52%) in RPBE. Every one was too far uphill in every method, so the methods' spread doesn't show this error. VASP repeated three of them in all but RPBE, and was a further 0.05 to 0.36 eV uphill (2% to 13% of the error). In rev-vdW-DF2, 93 differences between them of over 0.3 eV (5.1 on average) were 15% off, and 95% had the right sign. So rev-vdW-DF2 missed our pass mark (0.5 eV and 15%). For 3 that burn two precursors' ligands, the mean absolute error was 5.53 eV (8.9% of the mean size) in rev-vdW-DF2, 4.46 (7.1%) in r²SCAN+rVV10, 5.67 (9.1%) in optB88-vdW and 4.88 (7.8%) in RPBE. So rev-vdW-DF2 missed our pass mark (the same).", "Against 15 barriers of small molecules on Ru, Rh, Ir and NiAl, derived from measurements (three are those of functionals that match molecular beams, one of them RPBE), the mean absolute error was 0.41 eV (46% of the mean size) in rev-vdW-DF2, 0.50 (55%) in r²SCAN+rVV10, 0.35 (39%) in optB88-vdW and 0.16 (18%) in RPBE. On average rev-vdW-DF2 put the 7 from the gas 0.56 eV (77%) too low, the 5 splittings on the surface 0.29 eV (31%) too low and the 3 recombinations 0.28 eV (22%) too high. In rev-vdW-DF2, 29 differences between them of over 0.2 eV (0.87 on average) were 58% off, and 86% had the right sign. So rev-vdW-DF2 missed our pass mark (0.2 eV and 25%, with differences under 50% off and 85% right in sign). RPBE met it. Trends between faces are barely tested. No measured case had a halogen, a precursor or a large ligand, or was on Mo or a silicide.", "Against 9 binding energies of H, O and small molecules on Ru, Rh and Ir, derived from measurements, the mean absolute error was 0.33 eV (29% of the mean size) in rev-vdW-DF2, 0.49 (43%) in r²SCAN+rVV10, 0.33 (29%) in optB88-vdW and 0.29 (25%) in RPBE. In rev-vdW-DF2, all of them were too strong. RPBE's error is mostly that of NH₃ and two alkanes, which it binds too weakly or not at all. In rev-vdW-DF2, 7 differences between them of over 0.2 eV (0.61 on average) were 25% off, and 100% had the right sign. So rev-vdW-DF2 missed our pass mark (0.2 eV and 25%, with differences under 50% off and 85% right in sign). Trends between faces are barely tested. No measured case had a halogen, a precursor or a large ligand, or was on Mo or a compound."], "this_network": {"fragments": 78, "steps": {"with a saddle": 117, "with an estimated top": 1}, "layers": 18}, "how_steps_are_given": "Each functional's list is the reaction energy and the barrier (electronic, in eV), and log10 of the rate constant per second at 200, 300 and 400 °C. All are for the bare face, and count from reactants that lie apart, so crowding changes them. A rate is the constant times each reactant's coverage, and a landing's is for one site at its dose's pressure. The bonds and the prefactor are rev-vdW-DF2's, and the prefactor goes with the electronic barrier at 300 °C. The lists of fastest steps rank only scissions, chosen transfers and desorption, and not additions or most other reverse steps, which may be faster.", "cycle": {"simulation": "rev-vdW-DF2's at 375 °C", "outcome": "self-limited growth, with solid C favoured", "its last cycle's balance for each Ir atom, to two figures, without traces but with side reactions, which an endless supply of gas can make huge": "IrCp(CO)2(g) + 6.1 NH3(g) → Ir(s) + 0.065 CpH(g) + 0.34 C2H4(g) + 2 CO(g) + 2.9 H2(g) + 3.1 N2(g) + 4 CH4(g)", "route": "One closed route along that cycle's net flows, for one unit of Ir. Others run beside it, so its net reaction needn't be the balance. On balance this route takes up no NH3.", "net": {"reaction": "IrCp(CO)2(g) + 15/2 H2(g) → Ir(s) + 2 CO(g) + 5 CH4(g)", "electronic energy, and free energy at 200, 300 and 400 °C with each gas at 1 bar, in eV": {"rev-vdW-DF2": [-4.83, -3.31, -3.21, -3.08], "r²SCAN+rVV10": [-5.48, -3.96, -3.86, -3.73], "optB88-vdW": [-4.86, -3.34, -3.24, -3.11], "RPBE": [-5.26, -3.74, -3.64, -3.51]}, "agreement": "The functionals agree on the sign at 300 °C, where they differ by up to 0.65 eV, or 19% of its mean size.", "by_other_methods": {"about": "Enthalpy at 298 K, partly from measurement. The gases and the solid's free atoms are in each method, in Gaussians, with rev-vdW-DF2's vibrations. The atoms condense by their elements' measured enthalpies of sublimation (CRC Handbook, 2000), and a compound forms from its elements in rev-vdW-DF2. It has no spin–orbit coupling, whose lowering of a heavy atom would put deposition further downhill. No rate or simulation uses it. Against the tabulated enthalpies of 12 reductions of gaseous halides and oxides by H₂, the mean absolute error was 0.46 eV (20% of the mean size) in ωB97M-V, 0.55 (23%) in ωB97M(2) and 0.35 (15%) in CCSD(T). So ωB97M-V missed our pass mark (0.5 eV and 15%). On the 26 reactions by which the slabs' methods were checked, the mean absolute error was 0.72 eV (21% of the mean size) in ωB97M-V, 0.85 (25%) in ωB97M(2) and 0.32 (9.4%) in CCSD(T). On the 3 that burn ligands, the mean absolute error was 1.68 eV (2.7% of the mean size) in ωB97M-V, 1.68 (2.7%) in ωB97M(2) and 0.32 (2.1%) in CCSD(T) (on the 1 that gave a value). No scored case had Rh or Ir.", "enthalpy_at_25_°C_eV": {"CCSD(T)": -4.38, "ωB97M-V": -4.79, "ωB97M(2)": -3.95}}}, "doses": [{"dose": "IrCp(CO)2", "sum": "IrCp(CO)2(g) → Ir(s) + CCHCHCHC* + 2 CO(g) + H2(g)", "steps": [{"step": "IrCp(CO)2(g) → IrCp(CO)2*", "rev-vdW-DF2": [-3.55, 0.0, 3.7, 3.6, 3.6], "r²SCAN+rVV10": [-4.08, 0.0, 3.7, 3.6, 3.6], "optB88-vdW": [-3.45, 0.0, 3.7, 3.6, 3.6], "RPBE": [-1.36, 0.0, 3.7, 3.6, 3.6]}, {"step": "IrCp(CO)2* → IrCp(CO)* + CO*", "rev-vdW-DF2": [-0.35, 0.32, 9.5, 10.2, 10.7], "r²SCAN+rVV10": [-0.42, 0.3, 9.7, 10.4, 10.9], "optB88-vdW": [-0.41, 0.27, 10.1, 10.7, 11.1], "RPBE": [-0.88, 0.0, 13.0, 13.1, 13.1], "bonds_at_the_saddle": "Ir–C 2.41 Å", "log10_prefactor": 13.0}, {"step": "IrCp(CO)* → Ir(Cp)* + CO*", "rev-vdW-DF2": [-0.37, 0.06, 12.0, 12.1, 12.2], "r²SCAN+rVV10": [-0.42, 0.03, 12.3, 12.3, 12.4], "optB88-vdW": [-0.39, 0.05, 12.1, 12.2, 12.3], "RPBE": [-0.55, 0.04, 12.2, 12.3, 12.3], "bonds_at_the_saddle": "Ir–C 2.47 Å", "log10_prefactor": 12.6}, {"step": "Ir(Cp)* → Ir* + (Cp)*", "note": "Its top is the highest of several saddles.", "rev-vdW-DF2": [0.58, 1.16, -0.8, 1.2, 2.6], "r²SCAN+rVV10": [0.58, 1.19, -1.2, 0.9, 2.3], "optB88-vdW": [0.65, 1.24, -1.7, 0.4, 1.9], "RPBE": [1.27, 1.9, -8.7, -5.4, -3.0], "bonds_at_the_saddle": "Ir–C 2.44 Å", "log10_prefactor": 11.4}, {"step": "(Cp)* → cyclo[CCHCHCHCH]* + H*", "rev-vdW-DF2": [0.6, 1.15, 2.8, 4.7, 6.0], "r²SCAN+rVV10": [0.56, 1.15, 2.8, 4.7, 6.0], "optB88-vdW": [0.66, 1.21, 2.1, 4.1, 5.6], "RPBE": [0.68, 1.21, 2.2, 4.2, 5.6], "bonds_at_the_saddle": "C–H 1.57 Å", "log10_prefactor": 14.8}, {"step": "cyclo[CCHCHCHCH]* → CHCHCHCHC*", "rev-vdW-DF2": [-0.77, 0.88, 4.1, 5.6, 6.8], "r²SCAN+rVV10": [-0.87, 0.86, 4.3, 5.9, 7.0], "optB88-vdW": [-0.73, 0.92, 3.6, 5.3, 6.5], "RPBE": [-0.75, 0.9, 3.9, 5.5, 6.7], "bonds_at_the_saddle": "C–C 2.00 Å", "log10_prefactor": 13.4}, {"step": "CHCHCHCHC* → CCHCHCHC* + H*", "rev-vdW-DF2": [-0.17, 0.52, 9.1, 9.9, 10.5], "r²SCAN+rVV10": [-0.21, 0.49, 9.4, 10.2, 10.7], "optB88-vdW": [-0.2, 0.55, 8.8, 9.7, 10.3], "RPBE": [-0.25, 0.49, 9.4, 10.1, 10.7], "bonds_at_the_saddle": "C–H 1.32 Å", "log10_prefactor": 14.4}, {"step": "CO* → CO(g)", "times": "2", "rev-vdW-DF2": [2.18, 2.18, -6.5, -2.7, 0.0], "r²SCAN+rVV10": [2.43, 2.43, -9.2, -4.8, -1.8], "optB88-vdW": [2.13, 2.13, -6.0, -2.3, 0.4], "RPBE": [1.8, 1.8, -2.5, 0.7, 2.9], "log10_prefactor": 16.5}, {"step": "2 H* → H2*", "rev-vdW-DF2": [0.96, 1.01, 4.0, 6.0, 7.3], "r²SCAN+rVV10": [1.18, 1.19, 2.2, 4.4, 6.0], "optB88-vdW": [0.88, 0.95, 4.7, 6.5, 7.8], "RPBE": [0.77, 0.93, 4.9, 6.7, 7.9], "bonds_at_the_saddle": "H–H 0.76 Å", "log10_prefactor": 14.9}, {"step": "H2* → H2(g)", "rev-vdW-DF2": [0.05, 0.05, 11.1, 11.0, 11.0], "r²SCAN+rVV10": [0.06, 0.06, 11.0, 10.9, 10.9], "optB88-vdW": [0.06, 0.06, 11.0, 10.9, 10.9], "RPBE": [-0.02, 0.0, 11.8, 11.6, 11.5], "log10_prefactor": 11.4}, {"step": "Ir* → Ir(s)", "reaction_energy_eV": {"rev-vdW-DF2": -1.83, "r²SCAN+rVV10": -1.93, "optB88-vdW": -1.73, "RPBE": -1.72}}]}, {"dose": "H2", "sum": "CCHCHCHC* + 17/2 H2(g) → 5 CH4(g)", "steps": [{"step": "H2(g) → H2*", "times": "17/2", "rev-vdW-DF2": [-0.05, 0.0, 5.8, 5.7, 5.7], "r²SCAN+rVV10": [-0.06, 0.0, 5.8, 5.7, 5.7], "optB88-vdW": [-0.06, 0.0, 5.8, 5.7, 5.7], "RPBE": [0.02, 0.02, 5.8, 5.7, 5.7]}, {"step": "H2* → 2 H*", "times": "17/2", "rev-vdW-DF2": [-0.96, 0.06, 10.7, 10.8, 10.9], "r²SCAN+rVV10": [-1.18, 0.0, 11.3, 11.3, 11.3], "optB88-vdW": [-0.88, 0.07, 10.6, 10.7, 10.8], "RPBE": [-0.77, 0.16, 9.6, 9.9, 10.1], "bonds_at_the_saddle": "H–H 0.76 Å", "log10_prefactor": 11.3}, {"step": "CCHCHCHC* + H* → CHCHCHCHC*", "rev-vdW-DF2": [0.17, 0.69, 4.9, 6.2, 7.1], "r²SCAN+rVV10": [0.21, 0.7, 4.9, 6.1, 7.0], "optB88-vdW": [0.2, 0.75, 4.3, 5.7, 6.7], "RPBE": [0.25, 0.75, 4.3, 5.7, 6.7], "bonds_at_the_saddle": "C–H 1.32 Å", "log10_prefactor": 12.3}, {"step": "CHCHCHCHC* → CHCHCHC* + CH*", "rev-vdW-DF2": [-0.05, 1.13, 2.0, 4.0, 5.5], "r²SCAN+rVV10": [-0.13, 1.17, 1.5, 3.6, 5.1], "optB88-vdW": [0.01, 1.12, 2.1, 4.1, 5.5], "RPBE": [-0.06, 1.06, 2.8, 4.7, 6.0], "bonds_at_the_saddle": "C–C 1.88 Å", "log10_prefactor": 14.0}, {"step": "CHCHCHC* → CHCHC* + CH*", "rev-vdW-DF2": [-0.22, 0.89, 4.4, 6.0, 7.1], "r²SCAN+rVV10": [-0.3, 0.92, 4.0, 5.7, 6.8], "optB88-vdW": [-0.18, 0.94, 3.8, 5.5, 6.7], "RPBE": [-0.19, 0.93, 3.9, 5.6, 6.7], "bonds_at_the_saddle": "C–C 1.95 Å", "log10_prefactor": 13.7}, {"step": "CHCHC* → CHC* + CH*", "rev-vdW-DF2": [0.0, 1.27, 0.6, 2.9, 4.5], "r²SCAN+rVV10": [-0.08, 1.32, 0.2, 2.5, 4.1], "optB88-vdW": [0.05, 1.3, 0.4, 2.7, 4.3], "RPBE": [0.01, 1.29, 0.5, 2.8, 4.4], "bonds_at_the_saddle": "C–C 2.00 Å", "log10_prefactor": 14.1}, {"step": "CHC* + H* → C2H2*", "rev-vdW-DF2": [-0.56, 0.78, 5.0, 6.4, 7.4], "r²SCAN+rVV10": [-0.46, 0.82, 4.5, 6.0, 7.1], "optB88-vdW": [-0.61, 0.83, 4.4, 5.9, 7.0], "RPBE": [-0.61, 0.81, 4.7, 6.1, 7.1], "bonds_at_the_saddle": "C–H 1.48 Å", "log10_prefactor": 13.2}, {"step": "C2H2* → 2 CH*", "rev-vdW-DF2": [-0.63, 0.63, 6.7, 7.7, 8.5], "r²SCAN+rVV10": [-0.71, 0.61, 6.9, 7.9, 8.7], "optB88-vdW": [-0.56, 0.67, 6.2, 7.4, 8.2], "RPBE": [-0.58, 0.66, 6.4, 7.5, 8.3], "bonds_at_the_saddle": "C–C 2.33 Å", "log10_prefactor": 13.3}, {"step": "CH* + H* → CH2*", "times": "5", "rev-vdW-DF2": [0.74, 0.82, 3.5, 5.1, 6.3], "r²SCAN+rVV10": [0.85, 0.91, 2.5, 4.3, 5.6], "optB88-vdW": [0.67, 0.78, 3.9, 5.5, 6.5], "RPBE": [0.67, 0.77, 4.0, 5.5, 6.6], "bonds_at_the_saddle": "C–H 1.13 Å", "log10_prefactor": 12.3}, {"step": "CH2* + H* → CH3*", "times": "5", "rev-vdW-DF2": [0.09, 0.4, 8.4, 9.2, 9.7], "r²SCAN+rVV10": [0.17, 0.41, 8.4, 9.1, 9.7], "optB88-vdW": [0.0, 0.43, 8.1, 8.9, 9.5], "RPBE": [-0.06, 0.39, 8.6, 9.3, 9.8], "bonds_at_the_saddle": "C–H 1.51 Å", "log10_prefactor": 12.7}, {"step": "CH3* + H* → CH4*", "times": "5", "rev-vdW-DF2": [0.13, 0.71, 5.5, 6.8, 7.7], "r²SCAN+rVV10": [0.25, 0.75, 5.1, 6.5, 7.4], "optB88-vdW": [0.08, 0.77, 4.9, 6.3, 7.3], "RPBE": [-0.22, 0.69, 5.7, 7.0, 7.9], "bonds_at_the_saddle": "C–H 1.51 Å", "log10_prefactor": 13.0}, {"step": "CH4* → CH4(g)", "times": "5", "rev-vdW-DF2": [0.14, 0.14, 11.4, 11.5, 11.5], "r²SCAN+rVV10": [0.19, 0.19, 10.9, 11.0, 11.1], "optB88-vdW": [0.18, 0.18, 11.0, 11.1, 11.2], "RPBE": [-0.09, 0.0, 13.0, 13.1, 13.1], "log10_prefactor": 12.7}]}]}, "competing_reactions": {"fastest_steps_of_each_reactant_and_ligand": {"IrCp(CO)2*": [{"step": "IrCp(CO)2* → IrCp(CO)* + CO*", "values": "as above"}, {"step": "IrCp(CO)2* → Ir(CO)2* + (Cp)*", "rev-vdW-DF2": [-0.21, 0.41, 9.0, 9.7, 10.2], "r²SCAN+rVV10": [-0.23, 0.41, 9.0, 9.7, 10.2], "optB88-vdW": [-0.23, 0.43, 8.7, 9.5, 10.0], "RPBE": [-0.46, 0.43, 8.7, 9.5, 10.0], "bonds_at_the_saddle": "Ir–C 2.40 Å", "log10_prefactor": 13.3}, {"step": "IrCp(CO)2* → Ir(cyclo[CCHCHCHCH])(CO)2* + H*", "rev-vdW-DF2": [-0.34, 0.69, 7.1, 8.2, 9.0], "r²SCAN+rVV10": [-0.44, 0.62, 7.9, 8.9, 9.5], "optB88-vdW": [-0.29, 0.8, 5.9, 7.3, 8.2], "RPBE": [-0.31, 0.69, 7.2, 8.3, 9.0], "bonds_at_the_saddle": "C–H 1.44 Å", "log10_prefactor": 14.3}, {"step": "IrCp(CO)2* → IrCp(CO)2(g)", "rev-vdW-DF2": [3.55, 3.55, -18.5, -11.9, -7.3], "r²SCAN+rVV10": [4.08, 4.08, -24.1, -16.6, -11.3], "optB88-vdW": [3.45, 3.45, -17.4, -11.0, -6.6], "RPBE": [1.36, 1.36, 4.8, 7.3, 9.1], "log10_prefactor": 19.3}], "NH3*": [{"step": "NH3* → NH3(g)", "rev-vdW-DF2": [1.3, 1.3, 2.8, 4.9, 6.5], "r²SCAN+rVV10": [1.48, 1.48, 0.9, 3.4, 5.2], "optB88-vdW": [1.28, 1.28, 3.1, 5.2, 6.7], "RPBE": [0.74, 0.74, 8.8, 9.9, 10.7], "log10_prefactor": 16.4}, {"step": "NH3* + O* → NH2* + OH*", "rev-vdW-DF2": [0.56, 1.03, 2.9, 4.5, 5.7], "r²SCAN+rVV10": [0.54, 1.13, 1.8, 3.6, 4.9], "optB88-vdW": [0.59, 1.02, 3.0, 4.6, 5.8], "RPBE": [0.64, 0.96, 3.6, 5.1, 6.2], "bonds_at_the_saddle": "N–H 1.41 Å, H–O 1.12 Å", "log10_prefactor": 13.6}, {"step": "NH3* + NH* → 2 NH2*", "rev-vdW-DF2": [0.52, 1.02, 2.5, 4.2, 5.4], "r²SCAN+rVV10": [0.5, 1.08, 2.0, 3.7, 5.0], "optB88-vdW": [0.53, 1.02, 2.5, 4.2, 5.4], "RPBE": [0.59, 1.04, 2.4, 4.1, 5.3], "bonds_at_the_saddle": "N–H 1.23 Å, H–N 1.35 Å", "log10_prefactor": 13.2}, {"step": "NH3* → NH2* + H*", "rev-vdW-DF2": [0.3, 1.32, 0.7, 2.7, 4.2], "r²SCAN+rVV10": [0.25, 1.41, -0.3, 2.0, 3.6], "optB88-vdW": [0.33, 1.33, 0.5, 2.6, 4.1], "RPBE": [0.44, 1.38, 0.0, 2.2, 3.8], "bonds_at_the_saddle": "N–H 1.66 Å", "log10_prefactor": 14.3}], "H2*": [{"step": "H2* → H2(g)", "values": "as above"}, {"step": "H2* → 2 H*", "values": "as above"}], "(Cp)*": [{"step": "(Cp)* → cyclo[CCHCHCHCH]* + H*", "values": "as above"}, {"step": "(Cp)* → CHCHCHCHCH*", "rev-vdW-DF2": [0.11, 1.13, 1.6, 3.7, 5.1], "r²SCAN+rVV10": [0.09, 1.17, 1.3, 3.4, 4.8], "optB88-vdW": [0.15, 1.19, 1.0, 3.2, 4.7], "RPBE": [0.19, 1.21, 0.9, 3.0, 4.5], "bonds_at_the_saddle": "C–C 2.02 Å", "log10_prefactor": 13.6}], "CO*": [{"step": "CO* → CO(g)", "values": "as above"}, {"step": "CO* → C* + O*", "rev-vdW-DF2": [1.25, 3.12, -20.5, -14.8, -10.8], "r²SCAN+rVV10": [1.18, 3.24, -21.8, -15.9, -11.8], "optB88-vdW": [1.36, 3.23, -21.7, -15.8, -11.7], "RPBE": [1.66, 3.49, -24.5, -18.1, -13.6], "bonds_at_the_saddle": "C–O 1.82 Å", "log10_prefactor": 12.6}]}, "the_precursor_alone": {"about": "One dose and purge of the precursor on the clean face at 400 °C, in rev-vdW-DF2's simulation.", "gases_given_off_less_taken_up_per_nm2": {"CO(g)": 8.4, "IrCp(CO)2(g)": -4.2, "H2(g)": 3.7, "CpH(g)": 0.31}, "left_on_each_nm2": {"CCHCHCHC*": 3.9}, "one_of_its_routes": "IrCp(CO)2(g) → Ir(s) + CCHCHCHC* + 2 CO(g) + H2(g)", "steps": [{"step": "IrCp(CO)2(g) → IrCp(CO)2*", "values": "as above"}, {"step": "IrCp(CO)2* → IrCp(CO)* + CO*", "values": "as above"}, {"step": "IrCp(CO)* → Ir(Cp)* + CO*", "values": "as above"}, {"step": "Ir(Cp)* → Ir* + (Cp)*", "values": "as above"}, {"step": "(Cp)* → cyclo[CCHCHCHCH]* + H*", "values": "as above"}, {"step": "cyclo[CCHCHCHCH]* → CHCHCHCHC*", "values": "as above"}, {"step": "CHCHCHCHC* → CCHCHCHC* + H*", "values": "as above"}, {"step": "CO* → CO(g)", "times": "2", "values": "as above"}, {"step": "2 H* → H2*", "values": "as above"}, {"step": "H2* → H2(g)", "values": "as above"}, {"step": "Ir* → Ir(s)", "values": "as above"}]}, "by_thermodynamics": {"about": "Each reactant's most favourable overall reaction by itself or with the film, whatever its rate, among the calculated solids and this network's gases, by rev-vdW-DF2's free energy at 300 °C.", "IrCp(CO)2": {"reaction": "IrCp(CO)2(g) → Ir(s) + 19/4 C(s) + CO2(g) + 5/4 CH4(g)", "electronic energy, and free energy at 200, 300 and 400 °C with each gas at 1 bar, in eV": {"rev-vdW-DF2": [-3.67, -4.13, -4.22, -4.3], "r²SCAN+rVV10": [-3.79, -4.25, -4.34, -4.42], "optB88-vdW": [-3.68, -4.13, -4.22, -4.31], "RPBE": [-2.6, -3.05, -3.14, -3.23]}, "agreement": "The functionals agree on the sign at 300 °C, where they differ by up to 1.20 eV, or 30% of its mean size."}, "NH3": {"reaction": "NH3(g) → 3/2 H2(g) + 1/2 N2(g)", "electronic energy, and free energy at 200, 300 and 400 °C with each gas at 1 bar, in eV": {"rev-vdW-DF2": [0.84, -0.01, -0.12, -0.24], "r²SCAN+rVV10": [0.99, 0.14, 0.03, -0.09], "optB88-vdW": [0.77, -0.08, -0.19, -0.31], "RPBE": [0.8, -0.05, -0.16, -0.28]}, "agreement": "The functionals disagree on the sign at 300 °C, where they differ by up to 0.22 eV, or 176% of its mean size."}, "H2": "none"}, "decomposition_in_the_gas": {"method": "Single points in Gaussian bases in our DFT code, on PBE0-D3(BJ) structures, for the single steps that a search with the learned potential OrbMol-v2 found likeliest. Saddles have transition-state theory's rates, and bonds that break without one a ceiling, from rejoining at every collision. The rates are for 10 Pa of the vapour in 100 Pa of N2, and are forward ones alone, so less is lost where the products rejoin. Surfaces, chains and routes of several steps aren't counted, and can be far faster. Against 5 measured rates of silanes' and aluminium alkyls' eliminations at high pressure, the rates were off by a mean factor of 18.1 in ωB97M-V, 19.8 in PBE0-D3(BJ) and 86.0 in r²SCAN-D4. As free-energy barriers, in ωB97M-V, 8 differences between them of over 0.2 eV (0.68 on average) were 29% off, and 100% had the right sign. So ωB97M-V missed our pass mark (tenfold, with differences under 50% off and 85% right in sign). No transition metal's rate was checked, nor the slowing at low pressure. These rates aren't in the simulation.", "IrCp(CO)2": {"fastest_at_400_°C": "IrCp(CO)2 → IrCp(CO) + CO", "doubts": ["Some of these results are doubtful; see the notes after them."], "log10 of a ceiling on the calculated channels' forward rate per second at 200, 300 and 400 °C": {"ωB97M-V": [-11.3, -6.1, -2.4], "PBE0-D3(BJ)": [-14.3, -8.5, -4.5], "r²SCAN-D4": [-14.4, -8.6, -4.6], "ωB97M(2)": [-14.0, -8.3, -4.4], "CCSD(T)": [-12.7, -7.2, -3.4]}, "notes_on_the_results": {"doubts": ["The fastest channel, IrCp(CO)2 → IrCp(CO) + CO, needs a change of spin, so its real rate may be lower by many powers of ten."]}}, "NH3": {"fastest_at_400_°C": "NH3 → NH2 + H", "log10 of a ceiling on the calculated channels' forward rate per second at 200, 300 and 400 °C": {"ωB97M-V": [-38.2, -29.6, -23.6], "PBE0-D3(BJ)": [-36.8, -28.6, -22.7], "r²SCAN-D4": [-36.3, -28.1, -22.3], "ωB97M(2)": [-38.4, -29.8, -23.8], "CCSD(T)": [-37.9, -29.4, -23.5]}}, "H2": {"fastest_at_400_°C": "H2 → 2 H", "log10 of a ceiling on the calculated channels' forward rate per second at 200, 300 and 400 °C": {"ωB97M-V": [-39.8, -31.6, -25.8], "PBE0-D3(BJ)": [-38.0, -30.1, -24.5], "r²SCAN-D4": [-39.4, -31.3, -25.6], "ωB97M(2)": [-39.8, -31.6, -25.8], "CCSD(T)": [-40.2, -31.9, -26.1]}}}}, "simulated_growth": {"about": "Simulated every 25 °C. Growth is the metal's atoms a nm² in the last cycle, and counts from 0.15. It's unlimited, as in chemical vapour deposition, if it's over 30 or if a dose of the precursor by itself still deposits over a quarter as much after 200 to 1,900 s of it, on the shared steps, which lack any traps or routes that this cycle's add. That deposit may then still be changing, by tenfold or more. What one reactant deposits otherwise is named at about that share, and etching is a net loss of the metal. Such rates assume an endless supply of gas. Self-limited growth needn't be saturated, since the cycle may clear the residues that stop a reactant by itself. A window is where growth is self-limited, the metal's share of the deposit is within 9 at.% of the film's, the precursor doesn't go on depositing with its residues, and no foreign solid is named. One is named only if it's favoured at the end of every dose (in unlimited growth, of the precursor's), among the elements and the incomplete set of compounds, nearly all binary, that were calculated. The face also has to hold over one atom a nm² of each of its foreign elements, even if only in whole ligands, so a solid may be favoured within a window too. Of several, the one that gains most for each of its atoms is named, though another may be more stable. Where the cycles swing, and no solid passes that test in all of them, one that passes it in over half of them is named. All four functionals put every checked deposition from a halide, a carbonyl or RuO4 too far uphill, by about half of its enthalpy's mean size, so a lack of growth, or etching, may be false even where they agree.", "doubt": "As the precursor lands, a ligand already lets go of much of its hold on the metal, so its binding includes that, and its first barriers aren't those of the whole molecule. Whether a search finds such a form is partly chance, and can make similar precursors' binding differ by over 2 eV. The precursor's carbon has no sink in the model's main runs, so any that stays shuts the face, and limits the growth by assumption. A lack of deposition by the precursor alone, or a window's upper end, is therefore no sign that it's stable. In the other limit, if its carbon can also become graphite with no barrier, which may be too easy, the precursor alone first goes on depositing at 450 °C in rev-vdW-DF2. Only bare C atoms and chains become graphite, so any other fragments can jam the face, and delay that by over 100 K. At 225 to 275 °C in r²SCAN+rVV10 the cycles don't settle, but swing, and their mean is given. Such swings need the model's uniform layer, and may not be real.", "rev-vdW-DF2": {"outcomes": {"50 to 75 °C": "no growth of Ir", "100 to 325 °C": "no growth of Ir, with solid C favoured", "350 to 450 °C": "self-limited growth, with solid C favoured", "475 to 650 °C": "self-limited growth"}, "°C": [100, 150, 200, 250, 300, 350, 400], "Ir in a cycle": [0.016, 0, 0.0051, 0, 0, 0.8, 2.9], "Ir from the precursor alone, with no sink for its carbon": [0, 0.024, 0, 0, 0, 0, 0], "Ir from the precursor alone, if its residues can form solids, and its carbon graphite, with no barrier": [0, 0.024, 0, 0, 0, 0, 0], "still_changing_in_the_last_cycle": "125 °C", "earlier_cycles_that_did_grow_where_the_last_doesn't,_if_ten_or_more": {"150 °C": 13}, "C left in broken ligands by its first dose": [8.5, 6.3, 13, 19, 19, 19, 19], "at_325_°C_where_the_cycles_give_no_growth": {"left_on_each_nm2": {"CCHCHC*": 4.3}, "most_limiting_step": "CH3* + H* → CH4*, in the dose and purge of H2. Its barrier on the bare face is 0.71 eV. Made ten times faster both ways, it raises the growth a few cycles later from 0.0083 to 3.4, the most of 35 tried that pile up no residue. Over the last 20 of 200 more cycles the mean growth is 3.4 with that haste, and 0.0083 without."}}, "r²SCAN+rVV10": {"outcomes": {"50 to 225 °C": "no growth of Ir", "250 to 275 °C": "no growth of Ir, with solid C favoured", "300 to 650 °C": "self-limited growth"}, "°C": [100, 150, 200, 250, 300, 350, 400], "Ir in a cycle": [0, 0.027, 0.018, 0.057, 2.4, 4.5, 4.2], "Ir from the precursor alone, with no sink for its carbon": [0, 0.024, 0, 0, 0, 0, 0], "Ir from the precursor alone, if its residues can form solids, and its carbon graphite, with no barrier": [0, 0.024, 0, 0, 0, 0, 0], "still_changing_in_the_last_cycle": "150 °C", "earlier_cycles_that_did_grow_where_the_last_doesn't,_if_ten_or_more": {"150 °C": 28}, "where_the_layer_swings_from_cycle_to_cycle_so_that_the_last_ones'_mean_is_given": "225 to 275 °C", "C left in broken ligands by its first dose": [5.2, 5.3, 6.8, 19, 19, 19, 19], "at_275_°C_where_the_cycles_give_no_growth": {"left_on_each_nm2": {"CCHCHC*": 4.1, "CCHCHCHC*": 0.12, "CHCHC*": 0.11}}}, "optB88-vdW": {"outcomes": {"50 to 100 °C": "no growth of Ir", "125 to 325 °C": "no growth of Ir, with solid C favoured", "350 to 450 °C": "self-limited growth, with solid C favoured", "475 to 650 °C": "self-limited growth"}, "°C": [100, 150, 200, 250, 300, 350, 400], "Ir in a cycle": [0, 0.034, 0, 0.012, 0.0051, 0.71, 3.4], "Ir from the precursor alone, with no sink for its carbon": [0, 0.019, 0, 0, 0, 0, 0], "Ir from the precursor alone, if its residues can form solids, and its carbon graphite, with no barrier": [0, 0.019, 0, 0, 0, 0, 0], "still_changing_in_the_last_cycle": "150 and 225 °C", "earlier_cycles_that_did_grow_where_the_last_doesn't,_if_ten_or_more": {"175 °C": 14}, "C left in broken ligands by its first dose": [2.9, 2.2, 2.5, 17, 19, 19, 19], "at_325_°C_where_the_cycles_give_no_growth": {"left_on_each_nm2": {"CCHCHC*": 4.3}, "most_limiting_step": "CH3* + H* → CH4*, in the dose and purge of H2. Its barrier on the bare face is 0.77 eV. Made ten times faster both ways, it raises the growth a few cycles later from 0.011 to 0.14, the most of 33 tried that pile up no residue. Over the last 20 of 200 more cycles the mean growth is 0.14 with that haste, and 0.011 without."}}, "RPBE": {"outcomes": {"50 to 125 °C": "no growth of Ir", "150 to 325 °C": "no growth of Ir, with solid C favoured", "350 to 500 °C": "self-limited growth, with solid C favoured", "525 to 650 °C": "self-limited growth"}, "°C": [100, 150, 200, 250, 300, 350, 400], "Ir in a cycle": [0, 0, 0, 0.011, 0, 0.18, 1.5], "Ir from the precursor alone, with no sink for its carbon": [0, 0, 0, 0, 0.0099, 0.014, 0], "Ir from the precursor alone, if its residues can form solids, and its carbon graphite, with no barrier": [0, 0, 0, 0, 0.01, 0.017, 2.1], "still_changing_in_the_last_cycle": "275 °C", "earlier_cycles_that_did_grow_where_the_last_doesn't,_if_ten_or_more": {"300 °C": 12}, "C left in broken ligands by its first dose": [0, 0, 0, 0.023, 0.49, 5.5, 13], "at_325_°C_where_the_cycles_give_no_growth": {"left_on_each_nm2": {"CCHCHC*": 4.3}, "most_limiting_step": "CHCHC* → CHC* + CH*, in the dose and purge of H2. Its barrier on the bare face is 1.29 eV. Made ten times faster both ways, it raises the growth a few cycles later from 0.014 to 0.1, the most of 22 tried that pile up no residue. Over the last 20 of 200 more cycles the mean growth is 0.096 with that haste, and 0.014 without."}}, "rev-vdW-DF2, if every adsorbate crowds every other": {"50 to 75 °C": "no growth of Ir", "100 to 375 °C": "no growth of Ir, with solid C favoured", "400 to 500 °C": "self-limited growth, with solid C favoured", "525 to 650 °C": "self-limited growth"}}, "one_simulated_cycle": {"about": "Cycle 9 of rev-vdW-DF2's simulation at 375 °C, on each nm². Only the largest amounts are given.", "doses": [{"dose": "IrCp(CO)2", "gases_given_off_less_taken_up": {"CO(g)": 3.6, "IrCp(CO)2(g)": -1.8, "H2(g)": 1.1, "CpH(g)": 0.12, "C2H2(g)": 0.0081}, "left_after_its_purge": {"CCHCHC*": 2.4, "CCHCHCHC*": 1.7}}, {"dose": "NH3", "gases_given_off_less_taken_up": {"H2(g)": 24, "NH3(g)": -16, "N2(g)": 5.6}, "left_after_its_purge": {"N*": 4.8, "CCHCHC*": 2.4, "CCHCHCHC*": 1.7}}, {"dose": "H2", "gases_given_off_less_taken_up": {"H2(g)": -20, "CH4(g)": 7.2, "NH3(g)": 4.8, "C2H4(g)": 0.62, "C2H2(g)": 0.016}, "left_after_its_purge": {"C*": 2.1, "CCHCHC*": 1.9}}]}, "simulated_window_up_to_400_°C": {"rev-vdW-DF2": "none", "r²SCAN+rVV10": "300 to 400 °C", "optB88-vdW": "none", "RPBE": "none", "agreement": "The functionals disagree on whether there is one.", "rev-vdW-DF2, if every adsorbate crowds every other": "none", "what the precursor's own deposition leaves of each window if its carbon can also become graphite with no barrier": {"r²SCAN+rVV10": "300 to 400 °C"}, "self-limited growth, without the window's other conditions": {"rev-vdW-DF2": "350 to 400 °C", "r²SCAN+rVV10": "300 to 400 °C", "optB88-vdW": "350 to 400 °C", "RPBE": "350 to 400 °C"}}}